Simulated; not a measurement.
{"series": "Guests making the same hops into vacancies of amorphous Ta₄₀W₃₅Si₂₅: hop 1, between sites of Ta", "what_changes": "the guest", "about": "These values are gathered from the members' own records, and the series may have further members that aren't given here. A pair of members is compared in the methods that have both. The methods disagree on it if two put it in opposite orders, each by more than any stated margin, and it's otherwise too close to tell if one is within that margin. Signs are counted likewise. A percentage is null where the mean size is within the margin. Agreement between methods doesn't show that they're right.", "quantities": [{"quantity": "the energy of putting the guest on that site, against both elements, in eV", "methods_and_checks": ["Plane-wave PAW DFT, on paths that a learned potential proposed, in cells of 100 to 120 atoms that learned potentials quenched. The other methods are single points on them, and PBEsol's and RPBE's are scaled to their own volumes. This sort of host hasn't been checked. In metallic glasses, changes between guests in the main method's mean activation over the host's own atom missed those in measured activation energies of diffusion by 105% of their size. Sites differ, and one guest's barriers in one host scatter by a median 60% of their mean."], "members": [{"member": "Li", "r²SCAN": 0.88, "PBEsol": 0.88, "RPBE": 0.78}, {"member": "Be", "r²SCAN": 0.78, "PBEsol": 0.76, "RPBE": 0.68}, {"member": "B", "note": "With no vacancy beside it, the guest slid 1.3 Å off the site.", "r²SCAN": 1.4, "PBEsol": 1.36, "RPBE": 1.29}, {"member": "Mg", "r²SCAN": 1.04, "PBEsol": 1.03, "RPBE": 0.99}, {"member": "Al", "r²SCAN": 0.21, "PBEsol": 0.2, "RPBE": 0.19}, {"member": "Si", "r²SCAN": 0.52, "PBEsol": 0.25, "RPBE": 0.43}, {"member": "P", "r²SCAN": 0.68, "PBEsol": 0.34, "RPBE": 0.62}, {"member": "K", "r²SCAN": 5.77, "PBEsol": 5.5, "RPBE": 5.79}, {"member": "Ti", "r²SCAN": -0.38, "PBEsol": -0.4, "RPBE": -0.36}, {"member": "V", "r²SCAN": -0.04, "PBEsol": -0.01, "RPBE": -0.06}, {"member": "Cr"}, {"member": "Mn"}, {"member": "Fe"}, {"member": "Co"}, {"member": "Ni"}, {"member": "Cu", "r²SCAN": 0.67, "PBEsol": 0.61, "RPBE": 0.58}, {"member": "Zn", "r²SCAN": 0.71, "PBEsol": 0.68, "RPBE": 0.71}, {"member": "Ga", "r²SCAN": 0.56, "PBEsol": 0.46, "RPBE": 0.57}, {"member": "Ge", "r²SCAN": 0.95, "PBEsol": 0.66, "RPBE": 0.86}, {"member": "Y", "r²SCAN": 1.43, "PBEsol": 1.19, "RPBE": 1.31}, {"member": "Zr", "r²SCAN": 0.06, "PBEsol": -0.03, "RPBE": 0.03}, {"member": "Nb", "r²SCAN": -0.06, "PBEsol": -0.06, "RPBE": -0.07}, {"member": "Ru", "r²SCAN": -0.36, "PBEsol": -0.34, "RPBE": -0.39}, {"member": "Rh", "r²SCAN": -0.71, "PBEsol": -0.73, "RPBE": -0.73}, {"member": "Pd", "r²SCAN": -0.2, "PBEsol": -0.35, "RPBE": -0.27}, {"member": "Ag", "r²SCAN": 1.4, "PBEsol": 1.16, "RPBE": 1.3}, {"member": "In", "r²SCAN": 1.49, "PBEsol": 1.4, "RPBE": 1.62}, {"member": "Sn", "r²SCAN": 1.49, "PBEsol": 1.32, "RPBE": 1.49}, {"member": "Sb", "r²SCAN": 1.81, "PBEsol": 1.5, "RPBE": 1.71}, {"member": "La", "r²SCAN": 2.96, "PBEsol": 2.54, "RPBE": 2.7}, {"member": "Hf", "r²SCAN": 0.01, "PBEsol": -0.05, "RPBE": 0.03}, {"member": "W", "r²SCAN": 0.46, "PBEsol": 0.4, "RPBE": 0.39}, {"member": "Re", "r²SCAN": 0.08, "PBEsol": 0.1, "RPBE": 0.08}, {"member": "Ir", "r²SCAN": -0.74, "PBEsol": -0.71, "RPBE": -0.73}, {"member": "Pt", "r²SCAN": -0.77, "PBEsol": -0.8, "RPBE": -0.77}, {"member": "Au", "r²SCAN": 0.66, "PBEsol": 0.47, "RPBE": 0.6}, {"member": "Bi", "r²SCAN": 3.1, "PBEsol": 2.7, "RPBE": 2.94}]}, {"quantity": "the guest's binding to the vacancy, positive where they attract, in eV", "methods_and_checks": ["Plane-wave PAW DFT, on paths that a learned potential proposed, in cells of 100 to 120 atoms that learned potentials quenched. The other methods are single points on them, and PBEsol's and RPBE's are scaled to their own volumes. This sort of host hasn't been checked. In metallic glasses, changes between guests in the main method's mean activation over the host's own atom missed those in measured activation energies of diffusion by 105% of their size. Sites differ, and one guest's barriers in one host scatter by a median 60% of their mean."], "members": [{"member": "Li", "r²SCAN": 0.26, "PBEsol": 0.26, "RPBE": 0.24}, {"member": "Be", "r²SCAN": -0.11, "PBEsol": -0.11, "RPBE": -0.11}, {"member": "B", "note": "The vacancy didn't stay open beside this guest."}, {"member": "Mg", "note": "The pair falls from its start with hardly any barrier, so that is no resting place."}, {"member": "Al", "r²SCAN": 0.11, "PBEsol": 0.14, "RPBE": 0.12}, {"member": "Si", "r²SCAN": 0.1, "PBEsol": 0.08, "RPBE": 0.09}, {"member": "P", "note": "Its record lists a doubt.", "r²SCAN": 0.34, "PBEsol": 0.21, "RPBE": 0.28}, {"member": "K", "note": "The guest's places with and without the vacancy are 1.9 Å apart, so the difference between two sites would count as binding."}, {"member": "Ti", "r²SCAN": 0.07, "PBEsol": 0.07, "RPBE": 0.07}, {"member": "V", "r²SCAN": -0.16, "PBEsol": -0.18, "RPBE": -0.15}, {"member": "Cr"}, {"member": "Mn"}, {"member": "Fe"}, {"member": "Co"}, {"member": "Ni"}, {"member": "Cu", "r²SCAN": 0.01, "PBEsol": 0.0, "RPBE": 0.04}, {"member": "Zn", "r²SCAN": 0.14, "PBEsol": 0.13, "RPBE": 0.17}, {"member": "Ga", "note": "The pair falls from its start with hardly any barrier, so that is no resting place."}, {"member": "Ge", "r²SCAN": 0.31, "PBEsol": 0.29, "RPBE": 0.33}, {"member": "Y", "note": "The guest's places with and without the vacancy are 2.6 Å apart, so the difference between two sites would count as binding."}, {"member": "Zr", "r²SCAN": 0.4, "PBEsol": 0.4, "RPBE": 0.37}, {"member": "Nb", "r²SCAN": 0.06, "PBEsol": 0.05, "RPBE": 0.04}, {"member": "Ru", "r²SCAN": -0.26, "PBEsol": -0.25, "RPBE": -0.22}, {"member": "Rh", "r²SCAN": -0.12, "PBEsol": -0.12, "RPBE": -0.08}, {"member": "Pd", "r²SCAN": 0.07, "PBEsol": 0.06, "RPBE": 0.1}, {"member": "Ag", "r²SCAN": 0.27, "PBEsol": 0.25, "RPBE": 0.29}, {"member": "In", "note": "The pair falls from its start with hardly any barrier, so that is no resting place."}, {"member": "Sn", "note": "The pair falls from its start with hardly any barrier, so that is no resting place."}, {"member": "Sb", "r²SCAN": 0.67, "PBEsol": 0.65, "RPBE": 0.64}, {"member": "La", "note": "The guest's places with and without the vacancy are 2.4 Å apart, so the difference between two sites would count as binding."}, {"member": "Hf", "r²SCAN": 0.3, "PBEsol": 0.31, "RPBE": 0.3}, {"member": "W", "r²SCAN": -0.19, "PBEsol": -0.2, "RPBE": -0.18}, {"member": "Re", "r²SCAN": -0.32, "PBEsol": -0.33, "RPBE": -0.3}, {"member": "Ir", "r²SCAN": -0.25, "PBEsol": -0.24, "RPBE": -0.21}, {"member": "Pt", "r²SCAN": -0.05, "PBEsol": -0.07, "RPBE": -0.03}, {"member": "Au", "r²SCAN": 0.2, "PBEsol": 0.17, "RPBE": 0.22}, {"member": "Bi", "note": "The guest's places with and without the vacancy are 2.4 Å apart, so the difference between two sites would count as binding."}]}, {"quantity": "the hop's barrier, in eV", "methods_and_checks": ["Plane-wave PAW DFT, on paths that a learned potential proposed, in cells of 100 to 120 atoms that learned potentials quenched. The other methods are single points on them, and PBEsol's and RPBE's are scaled to their own volumes. This sort of host hasn't been checked. In metallic glasses, changes between guests in the main method's mean activation over the host's own atom missed those in measured activation energies of diffusion by 105% of their size. Sites differ, and one guest's barriers in one host scatter by a median 60% of their mean."], "members": [{"member": "Li", "r²SCAN": 0.14, "PBEsol": 0.15, "RPBE": 0.15}, {"member": "Be", "r²SCAN": 0.32, "PBEsol": 0.3, "RPBE": 0.31}, {"member": "B", "note": "Beside this guest, a host atom (Si) moved into the vacancy, so the guest doesn't make this hop."}, {"member": "Mg", "note": "The guest hardly rests at its start, as its path rises by under 0.05 eV, on the band or in the single points."}, {"member": "Al", "r²SCAN": 0.13, "PBEsol": 0.09, "RPBE": 0.1}, {"member": "Si", "r²SCAN": 0.28, "PBEsol": 0.2, "RPBE": 0.2}, {"member": "P", "note": "Its record lists a doubt.", "r²SCAN": 0.34, "PBEsol": 0.26, "RPBE": 0.28}, {"member": "K", "note": "From both sites the guest relaxed to within 1 Å of one place, so it makes no hop between them."}, {"member": "Ti", "r²SCAN": 0.21, "PBEsol": 0.2, "RPBE": 0.2}, {"member": "V", "r²SCAN": 0.47, "PBEsol": 0.47, "RPBE": 0.45}, {"member": "Cr"}, {"member": "Mn"}, {"member": "Fe"}, {"member": "Co"}, {"member": "Ni"}, {"member": "Cu", "r²SCAN": 0.43, "PBEsol": 0.42, "RPBE": 0.38}, {"member": "Zn", "r²SCAN": 0.12, "PBEsol": 0.11, "RPBE": 0.08}, {"member": "Ga", "note": "The guest hardly rests at its start, as its path rises by under 0.05 eV, on the band or in the single points."}, {"member": "Ge", "r²SCAN": 0.13, "PBEsol": 0.05, "RPBE": 0.05}, {"member": "Y", "note": "From both sites the guest relaxed to within 1 Å of one place, so it makes no hop between them."}, {"member": "Zr", "r²SCAN": 0.1, "PBEsol": 0.09, "RPBE": 0.09}, {"member": "Nb", "r²SCAN": 0.39, "PBEsol": 0.35, "RPBE": 0.35}, {"member": "Ru", "r²SCAN": 1.19, "PBEsol": 1.15, "RPBE": 1.09}, {"member": "Rh", "r²SCAN": 1.03, "PBEsol": 1.01, "RPBE": 0.96}, {"member": "Pd", "r²SCAN": 0.74, "PBEsol": 0.73, "RPBE": 0.68}, {"member": "Ag", "r²SCAN": 0.34, "PBEsol": 0.35, "RPBE": 0.3}, {"member": "In", "note": "The guest hardly rests at its start, as its path rises by under 0.05 eV, on the band or in the single points."}, {"member": "Sn", "note": "The guest hardly rests at its start, as its path rises by under 0.05 eV, on the band or in the single points."}, {"member": "Sb", "r²SCAN": 0.09, "PBEsol": 0.05, "RPBE": 0.04}, {"member": "La", "note": "From both sites the guest relaxed to within 1 Å of one place, so it makes no hop between them."}, {"member": "Hf", "r²SCAN": 0.17, "PBEsol": 0.14, "RPBE": 0.14}, {"member": "Ta", "r²SCAN": 0.47, "PBEsol": 0.41, "RPBE": 0.42}, {"member": "W", "r²SCAN": 0.9, "PBEsol": 0.8, "RPBE": 0.8}, {"member": "Re", "r²SCAN": 1.25, "PBEsol": 1.15, "RPBE": 1.14}, {"member": "Ir", "r²SCAN": 1.18, "PBEsol": 1.15, "RPBE": 1.1}, {"member": "Pt", "r²SCAN": 0.9, "PBEsol": 0.87, "RPBE": 0.83}, {"member": "Au", "r²SCAN": 0.49, "PBEsol": 0.48, "RPBE": 0.42}, {"member": "Bi", "note": "From both sites the guest relaxed to within 1 Å of one place, so it makes no hop between them."}]}, {"quantity": "the energy of forming the vacancy beside the guest and making the hop, over that for the host's own atom, in eV", "methods_and_checks": ["Plane-wave PAW DFT, on paths that a learned potential proposed, in cells of 100 to 120 atoms that learned potentials quenched. The other methods are single points on them, and PBEsol's and RPBE's are scaled to their own volumes. This sort of host hasn't been checked. In metallic glasses, changes between guests in the main method's mean activation over the host's own atom missed those in measured activation energies of diffusion by 105% of their size. Sites differ, and one guest's barriers in one host scatter by a median 60% of their mean."], "members": [{"member": "Li", "r²SCAN": -0.59, "PBEsol": -0.52, "RPBE": -0.51}, {"member": "Be", "r²SCAN": -0.03, "PBEsol": 0.0, "RPBE": 0.0}, {"member": "B", "note": "Beside this guest, a host atom (Si) moved into the vacancy, so the guest doesn't make this hop."}, {"member": "Mg", "note": "The guest hardly rests at its start, as its path rises by under 0.05 eV, on the band or in the single points."}, {"member": "Al", "r²SCAN": -0.45, "PBEsol": -0.45, "RPBE": -0.44}, {"member": "Si", "r²SCAN": -0.3, "PBEsol": -0.29, "RPBE": -0.31}, {"member": "P", "note": "Its record lists a doubt.", "r²SCAN": -0.47, "PBEsol": -0.36, "RPBE": -0.42}, {"member": "K", "note": "From both sites the guest relaxed to within 1 Å of one place, so it makes no hop between them."}, {"member": "Ti", "r²SCAN": -0.33, "PBEsol": -0.28, "RPBE": -0.29}, {"member": "V", "r²SCAN": 0.16, "PBEsol": 0.25, "RPBE": 0.18}, {"member": "Cr"}, {"member": "Mn"}, {"member": "Fe"}, {"member": "Co"}, {"member": "Ni"}, {"member": "Cu", "r²SCAN": -0.04, "PBEsol": 0.01, "RPBE": -0.08}, {"member": "Zn", "r²SCAN": -0.49, "PBEsol": -0.43, "RPBE": -0.51}, {"member": "Ga", "note": "The guest hardly rests at its start, as its path rises by under 0.05 eV, on the band or in the single points."}, {"member": "Ge", "r²SCAN": -0.66, "PBEsol": -0.64, "RPBE": -0.69}, {"member": "Y", "note": "From both sites the guest relaxed to within 1 Å of one place, so it makes no hop between them."}, {"member": "Zr", "r²SCAN": -0.77, "PBEsol": -0.72, "RPBE": -0.7}, {"member": "Nb", "r²SCAN": -0.14, "PBEsol": -0.11, "RPBE": -0.11}, {"member": "Ru", "r²SCAN": 0.98, "PBEsol": 0.99, "RPBE": 0.9}, {"member": "Rh", "r²SCAN": 0.68, "PBEsol": 0.72, "RPBE": 0.63}, {"member": "Pd", "r²SCAN": 0.2, "PBEsol": 0.26, "RPBE": 0.17}, {"member": "Ag", "r²SCAN": -0.4, "PBEsol": -0.3, "RPBE": -0.41}, {"member": "In", "note": "The guest hardly rests at its start, as its path rises by under 0.05 eV, on the band or in the single points."}, {"member": "Sn", "note": "The guest hardly rests at its start, as its path rises by under 0.05 eV, on the band or in the single points."}, {"member": "Sb", "r²SCAN": -1.05, "PBEsol": -1.01, "RPBE": -1.02}, {"member": "La", "note": "From both sites the guest relaxed to within 1 Å of one place, so it makes no hop between them."}, {"member": "Hf", "r²SCAN": -0.61, "PBEsol": -0.58, "RPBE": -0.57}, {"member": "W", "r²SCAN": 0.62, "PBEsol": 0.59, "RPBE": 0.57}, {"member": "Re", "r²SCAN": 1.11, "PBEsol": 1.07, "RPBE": 1.02}, {"member": "Ir", "r²SCAN": 0.95, "PBEsol": 0.98, "RPBE": 0.89}, {"member": "Pt", "r²SCAN": 0.48, "PBEsol": 0.53, "RPBE": 0.44}, {"member": "Au", "r²SCAN": -0.19, "PBEsol": -0.1, "RPBE": -0.22}, {"member": "Bi", "note": "From both sites the guest relaxed to within 1 Å of one place, so it makes no hop between them."}]}]}